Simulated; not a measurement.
{"formula": "Rh4Ir4Pt5", "space_group": "I4/m", "property": "orbital make-up of the electronic states", "method": {"name": "r²SCAN, with Löwdin's projections of the states", "program": "our DFT code", "known_error": "In our tests on 61 crystals, our DFT code and VASP agreed within 0.05 eV on a centre and 1 point on a share nine times in ten, but another choice of orbitals often changes a share by 10 to 60% of itself, and typically moves a centre by 0.1 eV, or by 0.3 for an early metal's d and 0.7 for a metal's p."}, "notes": ["Our DFT code projects the states on free atoms' orbitals, made orthogonal by Löwdin's method, and our own script averages over energy, so counts and shares are approximate.", "A shell's centre is the mean energy of the middle 80% of its filled states, over all its element's atoms, and its marks are the means around their 10% and 90% points. Its count includes its share of the bonds, so a formally empty shell has one too.", "Energies are from the Fermi level, and states are counted down to −12 eV. A shell may have gaps between its marks, so its centre is a mean and needn't be a level. Weight in a distant band can pull a mark far out, and the centre too.", "Densities of states are of both spins, and are converged to about 5%, except beside narrow peaks and in dips. Those at the Fermi level are averaged over about 0.1 eV, so beside a steep edge they take in its tail.", "The rest of the states lies in shells that aren't named, such as most elements' outer s, or in no orbital, as between the atoms. Most metals' empty p shells aren't projected on, so their neighbours' counts and shares take in part of that weight.", "These states are calculated without spin–orbit coupling, which would split Ir 5d and Pt 5d."], "structure": {"cell": {"a": 9.873, "c": 3.856}, "sites": [["Rh", "8h", 0.157, 0.2346, 0], ["Ir", "8h", 0.0741, 0.6138, 0], ["Pt", "2a", 0, 0, 0], ["Pt", "8h", 0.304, 0.4641, 0]], "relaxed_in": "r²SCAN", "starting_structure": "a calculated one from the Alexandria database"}, "values": {"filled_shells": {"Rh 4d": {"electrons_per_atom": 8.2, "centre_eV": -3.03, "lower_mark_eV": -6.0, "upper_mark_eV": -0.6}, "Ir 5d": {"electrons_per_atom": 7.8, "centre_eV": -3.83, "lower_mark_eV": -6.7, "upper_mark_eV": -0.9}, "Pt 5d": {"electrons_per_atom": 8.9, "centre_eV": -3.88, "lower_mark_eV": -6.4, "upper_mark_eV": -1.0}}, "states_at_the_fermi_level_per_eV_per_atom": 1.24, "mean_states_per_eV_per_atom_in_ranges_from_the_fermi_level": {"−1.5 to 0 eV": 1.08, "−0.3 to 0 eV": 1.1, "0 to 0.3 eV": 1.4, "0 to 1.5 eV": 0.9}, "shares_at_the_fermi_level_percent": {"Rh 4d": 37, "Pt 5d": 32, "Ir 5d": 27, "the rest": 5}, "states_at_the_fermi_level_per_eV_per_atom_of_its_element": {"Rh 4d": 1.48, "Ir 5d": 1.08, "Pt 5d": 1.03}}, "ground_state": {"method": "r²SCAN", "program": "our DFT code", "energy_above_hull_meV_per_atom": 20, "magnetic_order": "none"}, "notes_on_the_results": {"notes": ["Within 1.5 eV of the Fermi level the density of states, per eV and atom and averaged over about 0.1 eV, is highest (1.45) at +0.45 eV. Within 1.5 eV of the Fermi level it is lowest (0.25) at +1.25 eV."]}, "run_times": {"this_property": ["Our DFT code, r²SCAN single point with density of states (13 atoms, 10×10×10 k-mesh, 18×18×18 k-mesh for the density of states): 2.4 min on 16 vCPUs (Intel Xeon)."]}}